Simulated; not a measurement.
{"formula": "Sr2Ag3AuIn4", "space_group": "P-4m2", "property": "electric field gradients and quadrupole couplings", "method": {"name": "r²SCAN", "program": "dft", "known_error": "These runs use's own PAW data, which differ from the ground state's."}, "notes": ["The gradients are for atoms at rest. Vzz is the tensor's principal value of largest size. A coupling is the size of eQVzz/h, for the isotope's tabulated quadrupole moment Q (Stone, IAEA, INDC(NDS)-0833, 2021). A site's number counts its element's sites in the structure's order.", "Spin–orbit coupling is left out, which can move the gradients at and beside Au and In. In our tests it moved some heavy elements' by next to nothing, and Bi's in Bi₂Se₃ by over half."], "caution": "Some of these results are doubtful; see the notes after them.", "structure": {"cell": {"a": 4.695, "c": 11.502}, "sites": [["Sr", "2g", 0, 0.5, 0.2427], ["Ag", "1a", 0, 0, 0], ["Ag", "2g", 0, 0.5, 0.6379], ["Au", "1b", 0.5, 0.5, 0], ["In", "1c", 0.5, 0.5, 0.5], ["In", "1d", 0, 0, 0.5], ["In", "2g", 0, 0.5, 0.8748]], "relaxed_in": "r²SCAN", "starting_structure": "a calculated one from the Alexandria database"}, "values": {"sites": {"Sr": {"Vzz_1e21_V_per_m2": 0.91, "asymmetry": 0.08, "isotope": "87Sr", "quadrupole_coupling_size_MHz": 6.73, "highest_NQR_line_MHz": 1.12}, "Ag1": {"Vzz_1e21_V_per_m2": 1.09, "asymmetry": 0.0}, "Ag2": {"Vzz_1e21_V_per_m2": -0.94, "asymmetry": 0.17}, "Au": {"Vzz_1e21_V_per_m2": 2.78, "asymmetry": 0.0, "Vzz_axis": "along c", "isotope": "197Au", "quadrupole_coupling_size_MHz": 36.7, "highest_NQR_line_MHz": 18.4}, "In1": {"Vzz_1e21_V_per_m2": -6.71, "asymmetry": 0.0, "isotope": "115In", "quadrupole_coupling_size_MHz": 125, "highest_NQR_line_MHz": 20.9}, "In2": {"Vzz_1e21_V_per_m2": -6.46, "asymmetry": 0.0, "isotope": "115In", "quadrupole_coupling_size_MHz": 121, "highest_NQR_line_MHz": 20.1}, "In3": {"Vzz_1e21_V_per_m2": 1.07, "asymmetry": 0.81, "isotope": "115In", "quadrupole_coupling_size_MHz": 19.9, "highest_NQR_line_MHz": 3.13}}}, "ground_state": {"method": "r²SCAN", "program": "dft", "energy_above_hull_meV_per_atom": 43, "magnetic_order": "none"}, "notes_on_the_results": {"notes": ["By Löwdin's projections in the DFT code, Au's d orbitals hold 9.66 electrons, and dxy + dx²−y² − (dxz + dyz)/2 − dz² is 0.00, with z along the axis of Vzz. These counts move charge from anions to cations, so they compare only between sites with like neighbours, and to about 0.03 electron. A positive imbalance makes Vzz more positive, but uneven p orbitals, which aren't counted, often outweigh it.", "The gradient at Au is less sure than the known error says. Those of linear gold(I) were 11 to 38% too small, and those of square-planar gold(III) up to 1.9 mm/s off, most of all where the measured one is near zero.", "At Sr, Ag1, Ag2, In1, In2 and In3, a coarser mesh of k-points may change the gradient by up to a quarter, or by 0.04 × 10²¹ V/m² where it is small.", "Where the asymmetry is near 1, Vzz's sign and axis say little."]}, "run_times": {"this_property": ["r²SCAN single point with electric field gradients (10 atoms, 1,568 k-points): 2.0 min on 4 vCPUs (Intel Xeon).", "r²SCAN single point with electric field gradients on a coarser k-mesh as a check (10 atoms, 726 k-points): 51 s on 4 vCPUs (Intel Xeon).", "r²SCAN single point (10 atoms, 384 k-points): 38 s on 4 vCPUs (AMD EPYC).", "Together these used 14 vCPU-minutes."]}}